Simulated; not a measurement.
{"formula": "Ba2Si3O8", "space_group": "P2_1", "property": "point defect", "of": {"defect": "La on Ba's site", "site": ["Ba", "2a", 0.0819, 0, 0.1107]}, "method": {"name": "HSE06 supercell at one k-point, with the atoms relaxed from where r²SCAN left them after a search in PBEsol, and corrected for its size, with r²SCAN's changes of energy in a larger supercell of 208 atoms", "program": "VASP 6.6.1, with our DFT code for the band gap and the permittivities, and pydefect 0.10.1 for the correction", "known_error": "Twenty donors' levels were 0.13 eV from measured ones on average, but the eight deeper than 0.1 eV were 0.3 off and the worst 1.2; those tests had no larger supercell and no relaxation in the hybrid."}, "notes": ["The remaining notes are on the crystal's structure and ground state.", "The gap in r²SCAN is typically 20 to 30% too narrow, by our tests."], "caution": "Some of these results are doubtful; see the notes after them.", "structure": {"cell": {"a": 12.47, "b": 4.693, "c": 13.992, "beta": 93.49}, "sites": [["Ba", "2a", 0.0819, 0, 0.1107], ["Ba", "2a", 0.083, 0.9547, 0.6112], ["Ba", "2a", 0.356, 0.4678, 0.5308], ["Ba", "2a", 0.3568, 0.4554, 0.0329], ["Si", "2a", 0.1498, 0.0221, 0.3886], ["Si", "2a", 0.1506, 0.9311, 0.8884], ["Si", "2a", 0.2236, 0.4323, 0.7752], ["Si", "2a", 0.224, 0.5289, 0.2758], ["Si", "2a", 0.4715, 0.5256, 0.812], ["Si", "2a", 0.475, 0.5268, 0.3123], ["O", "2a", 0.0293, 0.9531, 0.4153], ["O", "2a", 0.0309, 0.0097, 0.9152], ["O", "2a", 0.1409, 0.6031, 0.8424], ["O", "2a", 0.1469, 0.356, 0.3475], ["O", "2a", 0.184, 0.8576, 0.2898], ["O", "2a", 0.1898, 0.1003, 0.7923], ["O", "2a", 0.213, 0.4494, 0.1659], ["O", "2a", 0.2135, 0.499, 0.6644], ["O", "2a", 0.2352, 0.9539, 0.9787], ["O", "2a", 0.2347, 0.9815, 0.4778], ["O", "2a", 0.3428, 0.49, 0.8272], ["O", "2a", 0.3457, 0.4971, 0.3253], ["O", "2a", 0.4649, 0.9468, 0.5886], ["O", "2a", 0.4657, 0.9443, 0.0901], ["O", "2a", 0.4962, 0.8587, 0.7855], ["O", "2a", 0.4986, 0.3592, 0.7136]], "relaxed_in": "r²SCAN", "starting_structure": "a calculated one from the Materials Project"}, "values": {"host_band_gap_eV": 6.28, "stable_charges": null, "transition_levels": [{"charges": "+1/-1", "above_valence_band_eV": null, "below_conduction_band_eV": null}]}, "ground_state": {"method": "r²SCAN", "program": "our DFT code", "energy_above_hull_meV_per_atom": 0, "magnetic_order": "none"}, "notes_on_the_results": {"notes": ["Charges from +1 to −1 were calculated, in a supercell of 104 atoms whose images lie 9.4 Å apart. There, at one mean-value k-point, away from Γ, VASP relaxed 59 defect structures with PBEsol, and then, with r²SCAN, the best at each charge that the defect held. A relaxation stops, often at its first step in the second functional, once it is predicted to gain under 4 meV more in the first or 8 meV in the second, and that gain is counted. One that runs out of steps may have up to 50 meV left. The size correction (after Kumagai and Oba) uses a static permittivity of 6.8 to 10.0 by axis. Each of three sites of Ba had its own search through the charges. The numbers here are for the site Ba1, on which the defect costs least in r²SCAN, to within 0.05 eV, at a charge of 0. Of the four sites that Ba has, only three were calculated.", "VASP then relaxed the perfect cell and four of the defect's structures in HSE06, on the same lattice. The perfect cell's atoms moved by up to 0.02 Å, which gained 0.03 eV, and the defect's structures were given the same moves beforehand. The valence-band top is the perfect cell's highest level, moved by r²SCAN's step from its k-point to the true top, and the gap of 6.3 eV is HSE06's by our DFT code.", "The study in r²SCAN has these doubts. At a charge of 0 the electron settles on La, whose empty 4f levels r²SCAN puts too low, so that charge's energy and levels aren't settled. The hybrid started only from its structures, so a level beside a charge of 0 isn't settled here either.", "With r²SCAN, VASP also relaxed the states that are stable or nearly so in a larger supercell, of 208 atoms whose images lie 15.6 Å apart, and corrected them likewise. That changed their energies by +0.01 eV at +1 and −0.01 eV at 0. HSE06 wasn't run in that cell, and its energies at those charges are given the same changes.", "As the Fermi level rises through the gap, the defect's charge seems to go from +1 to −1. (+1/−1) isn't settled: at a charge of 0, the study in r²SCAN, with self-interaction taken out, traps its electron, and the hybrid binds it less than that study does, and by under 0.6 eV if at all, starting from a structure from that study. Whatever that state's energy, the charges +1 and −1 cross 5.82 eV above the valence-band top and 0.47 eV below the conduction-band bottom, so the donor level is at least that deep. The charge of −1 may not be stable at all, since the state at a charge of 0 may lie lower.", "Counting from the valence-band top, the study from r²SCAN's energies, in the same gap, has (+1/0) at 4.40 eV. That study's energy at a charge of 0 isn't plain r²SCAN's, whose self-interaction tends to spread a carrier. The trapped electron's energy is taken from its orbital, as calculated in the same structure without that carrier. Not all of that study's levels are settled.", "At a charge of +1, it has 8 O at 2.47 to 2.98 Å and 1 Si at 3.10 Å, where Ba had 8 O at 2.71 to 3.13 Å and 1 Si at 3.29 Å. At a charge of −1, it has 6 O at 2.40 to 2.97 Å and 1 Si at 3.34 Å, where Ba had 8 O at 2.71 to 3.13 Å and 1 Si at 3.29 Å (of which 2 O are now 3.05 to 3.61 Å away), and lies 0.5 Å off the site, and one O atom has moved 1.3 Å off its site.", "The defect's own relaxation in HSE06 gained 0.01 eV at +1 and 0.03 eV at −1. With self-interaction taken out, the study in r²SCAN traps an electron 1.89 eV from the conduction-band bottom, at a charge of 0. Methods can differ by half an eV or more on such a carrier, even on one structure.", "Where La has a partly filled d or f shell, its levels are less sure, since its starting structures and spins are r²SCAN's, and a hybrid too can misplace such a shell. At a charge of −1 the extra electrons spread widely from each of the search's usual starting structures that settled in PBEsol, whose conduction band lies too low. So four distorted starting structures were relaxed again at a k-point where that band lies 0.83 eV higher. The lowest structure that kept those electrons localised was relaxed in r²SCAN at the usual k-point, and kept them there too.", "The levels on the other sites are only for information, and are from r²SCAN's energies in the first supercell, counted from HSE06's valence-band top. On Ba2 it costs 0.06 eV more in mid-gap, and has (+1/0) at 4.38 eV. On Ba4 it costs 0.08 eV more in mid-gap, and has (+1/0) at 4.32 eV.", "These further numbers aren't settled. A state at a charge of 0 isn't counted, since a carrier is bound less than in r²SCAN with its self-interaction taken out. If it is counted, then by HSE06's own states, at +1, 0 and −1, the metastable (+1/0) lies 0.35 eV below the conduction-band bottom.", "This La has its usual valence at a charge of +1, so at −1 the last electrons may be trapped on the host's atoms beside it. Only the nearest neighbours are listed, so longer bonds may be left out. An element's sites are numbered in the order in which the structure lists them.", "No starting structure put a second electron into the first one's distortion, so a state with two may lie lower than any here, which would deepen its level or add one.", "HSE06 often makes so wide a gap too narrow, by a few tenths of an eV or, in the widest, by over 2 eV, so levels may lie further from one edge or both than is given, and one just inside the true gap may be missed."]}, "run_times": {"this_property": ["Our DFT code, r²SCAN single point (52 atoms, 12 k-points): 16 s on 16 vCPUs (AMD EPYC).", "Our DFT code, HSE06 single point with band energies (52 atoms, 6 k-points, bands at 6 k-points): 6.8 min on 32 vCPUs (AMD EPYC).", "Our DFT code, r²SCAN single point with band energies (52 atoms, 30 k-points, bands at 4 k-points): 24 s on 16 vCPUs (AMD EPYC).", "Our DFT code, r²SCAN DFPT Γ-point phonons, permittivity and Born charges with their ground state (52 atoms, 12 k-points, further k-points of its own for the field's response): 7.2 min on 16 vCPUs (AMD EPYC).", "pydefect, finite-size charge corrections, 81 runs: 2 to 5 s each on 4 vCPUs, summing to 3.8 min.", "Its runs, timed or not, include those on the perfect crystal, and the semilocal search for the defect's structures."]}}